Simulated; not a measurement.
{"formula": "CuAl", "space_group": "Cm", "property": "Bader charges", "method": {"name": "r²SCAN, with Bader's analysis of the density", "program": "our DFT code", "known_error": "In our tests on over 100 crystals, our DFT code's and VASP's mean charges of an element differed by 0.01 e in the median, and by about 0.3 e at most, in perchlorates, where our DFT code's match a calculation with all the electrons."}, "notes": ["Sites are numbered by element in the order of the structure's list, and are given only where an element's atoms differ by 0.05 e or more.", "A Bader charge is not an oxidation state: in a salt it's usually smaller, and in an alloy it also counts how the atoms share the space.", "Our own script averages the atoms' charges, and gives any maximum of the density on a bond between two like atoms of a non-metal or metalloid to those atoms.", "Electrons between the atoms, as in an electride, count as an atom's unless the density has a maximum there."], "caution": "The crystal's structure or ground state is in some doubt; see the notes after the results.", "values": {"mean_charges_e": {"Cu": -0.9, "Al": 0.9}, "charges_of_unlike_sites_e": {"Cu1": -0.84, "Cu2": -1.02, "Cu3": -0.84, "Al1": 0.71, "Al2": 0.94, "Al3": 1.06}, "mean_basin_volumes_Å3": {"Cu": 15.7, "Al": 10.6}}, "structure": {"cell": {"a": 9.755, "b": 2.768, "c": 6.036, "beta": 104.06}, "sites": [["Cu", "2a", 0, 0, 0], ["Cu", "2a", 0.0487, 0, 0.6019], ["Cu", "2a", 0.3367, 0, 0.6637], ["Al", "2a", 0.3928, 0, 0.2714], ["Al", "2a", 0.6704, 0, 0.3497], ["Al", "2a", 0.7108, 0, 0.9108]], "relaxed_in": "r²SCAN", "starting_structure": "a calculated one from the Alexandria database"}, "ground_state": {"method": "r²SCAN", "program": "our DFT code", "energy_above_hull_meV_per_atom": 102, "magnetic_order": "none"}, "notes_on_the_results": {"notes": ["The remaining notes are on the crystal's structure and ground state.", "The crystal lies 102 meV per atom above another structure of this formula, a measured one (COD 9017528) in space group C2/m."]}, "run_times": {"this_property": ["Our DFT code, r²SCAN single point with Bader charges (6 atoms, 1,152 k-points): 61 s on 4 vCPUs (Intel Xeon)."]}}